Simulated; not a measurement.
{"series": "C on the Si site of amorphous SiO₂ in a stack of SiO₂ on 4H-SiC(1-100), by its depth at interface 1, 4H-SiC(1-100) under SiO₂", "what_changes": "its depth, and with it the local bonds and strain, and the potential of any built-in field, which in a glass is an accident of this small cell", "about": "These values are gathered from the members' own records, and the series may have further members that aren't given here. A pair of members is compared in the methods that have both. The methods disagree on it if two put it in opposite orders, each by more than any stated margin, and it's otherwise too close to tell if one is within that margin. Signs are counted likewise. A percentage is null where the mean size is within the margin. Agreement between methods doesn't show that they're right.", "quantities": [{"quantity": "the level +1/0, in eV over the valence edge of 4H-SiC", "methods_and_checks": ["Plane-wave PAW DFT, with waves that fade out about a cutoff of 510 eV and end at 561, the one k-point (¼, ¼, ¼) and 0.01 eV of Gaussian smearing. The meta-GGA r²SCAN and the screened hybrid HSE06 each relaxed all the atoms, at a fixed lattice. Each cell is a periodic stack of 200 to 350 atoms or so, and a charge's images are corrected for in a model of layered dielectrics. Each charge has the lowest form that a search found near that site with the charge kept at the defect. Where a level lies outside the stack's gap, one of its charges is only metastable, and may lie several eV over a form that gives its carrier to the bands. A layer's band edges are calculated apart, in the same functional on a k-mesh, and lined up by the potential at its inner atoms. They are the bulk material's, and lack a thin layer's confinement, though a monolayer's are those of the lone sheet. A crystal's have r²SCAN's shift from spin–orbit coupling, which nothing else has, and a glass's lie in the tails of its bands. Against 10 measured levels of dangling bonds at Si and SiC under SiO₂, HSE06 was 0.58 eV off on average (28% of the gap). That failed our check, as it did no better between like cases than predicting no change. On Si its +1/0 levels were on average 0.31 eV too low (28%), and its 0/−1 levels 0.13 eV too high (12%). On SiC those of a C adatom over a second-layer C, which may not be the measured centre, were 2.01 eV too high (62%). On the hollow site, which was tried afterwards, its +1/0 level was 0.43 eV too low (13%), and its 0/−1 level 0.92 eV too high (28%). Against 46 measured levels of main-group defects in bulk crystals, placed in the middle of such stacks' channels, HSE06 gave a value for 43, and was 0.13 eV off on average (7% of the gap). That missed our marks, but beat predicting no change between like cases. Against 24 measured levels of transition metals placed likewise, HSE06 was 0.18 eV off on average (13% of the gap). That passed our check. Against 9 measured levels in insulators, which are less surely assigned, HSE06 gave a value for 7, and was 0.54 eV off on average (8% of the insulator's calculated gap), mostly too low. That missed our marks, but beat predicting no change between like cases. Against 36 measured valence offsets at insulators, HSE06 was 0.73 eV off on average (36% of their size), mostly too low. That missed our marks, but beat predicting no change between like cases. HSE06's isotropic hyperfine couplings were a median of 22% from 9 measured ones. That missed our marks, but beat predicting no change between like cases."], "members": [{"member": "0.3 Å into the amorphous SiO₂ from interface 1, 4H-SiC(1-100) under SiO₂ (at Si169, which was bonded to three O and one C)", "note": "In HSE06 these two charges are never the lowest together. In HSE06 these atoms have left their sites in the clean stack, by up to 4.1 Å: in charge −2, O200. The energies and levels of such a charge include that rearrangement. In HSE06's charge −1 and −2 one of the interface's own C–O bonds has broken (C155–O200), which takes up to two electrons. A level that breaks it may be the stack's own, and not the defect's.", "HSE06": -0.55, "HISS": -0.24, "TASK": -0.7, "r²SCAN": -0.8}, {"member": "1.3 Å into the amorphous SiO₂ from interface 1, 4H-SiC(1-100) under SiO₂ (at Si167, which was bonded to four O)", "HSE06": -0.37, "HISS": -0.14, "TASK": -0.5, "r²SCAN": -0.59}, {"member": "5.8 Å into the amorphous SiO₂ from interface 1, 4H-SiC(1-100) under SiO₂ (at Si189, which was bonded to four O)", "note": "In HSE06 these atoms have left their sites in the clean stack, by up to 1.9 Å: in charge 0, O260. The energies and levels of such a charge include that rearrangement. A cell of twice the area moves HSE06's energy of charge 0 by +0.51 eV, so the values aren't converged to better than that.", "HSE06": 0.01, "HISS": 0.52, "TASK": -0.92, "r²SCAN": -0.42}], "agreement": {"margin": 0.05, "HISS against HSE06": {"on_each_member's_sign": {"agree": 2, "disagree": 0, "too_close_to_tell": 1}, "on_each_pair's_order": {"agree": 3, "disagree": 0}, "mean_difference": 0.35, "mean_absolute_difference_as_percent_of_the_mean_size": 112.9, "mean_absolute_difference_in_changes_between_members_as_percent_of_their_mean_size": 50.0}, "TASK against HSE06": {"on_each_member's_sign": {"agree": 2, "disagree": 0, "too_close_to_tell": 1}, "on_each_pair's_order": {"agree": 1, "disagree": 2}, "mean_difference": -0.403, "mean_absolute_difference_as_percent_of_the_mean_size": 130.1, "mean_absolute_difference_in_changes_between_members_as_percent_of_their_mean_size": 142.9}, "r²SCAN against HSE06": {"on_each_member's_sign": {"agree": 2, "disagree": 0, "too_close_to_tell": 1}, "on_each_pair's_order": {"agree": 3, "disagree": 0}, "mean_difference": -0.3, "mean_absolute_difference_as_percent_of_the_mean_size": 96.8, "mean_absolute_difference_in_changes_between_members_as_percent_of_their_mean_size": 37.5}}}, {"quantity": "the level 0/−1, in eV over the valence edge of 4H-SiC", "methods_and_checks": ["Plane-wave PAW DFT, with waves that fade out about a cutoff of 510 eV and end at 561, the one k-point (¼, ¼, ¼) and 0.01 eV of Gaussian smearing. The meta-GGA r²SCAN and the screened hybrid HSE06 each relaxed all the atoms, at a fixed lattice. Each cell is a periodic stack of 200 to 350 atoms or so, and a charge's images are corrected for in a model of layered dielectrics. Each charge has the lowest form that a search found near that site with the charge kept at the defect. Where a level lies outside the stack's gap, one of its charges is only metastable, and may lie several eV over a form that gives its carrier to the bands. A layer's band edges are calculated apart, in the same functional on a k-mesh, and lined up by the potential at its inner atoms. They are the bulk material's, and lack a thin layer's confinement, though a monolayer's are those of the lone sheet. A crystal's have r²SCAN's shift from spin–orbit coupling, which nothing else has, and a glass's lie in the tails of its bands. Against 10 measured levels of dangling bonds at Si and SiC under SiO₂, HSE06 was 0.58 eV off on average (28% of the gap). That failed our check, as it did no better between like cases than predicting no change. On Si its +1/0 levels were on average 0.31 eV too low (28%), and its 0/−1 levels 0.13 eV too high (12%). On SiC those of a C adatom over a second-layer C, which may not be the measured centre, were 2.01 eV too high (62%). On the hollow site, which was tried afterwards, its +1/0 level was 0.43 eV too low (13%), and its 0/−1 level 0.92 eV too high (28%). Against 46 measured levels of main-group defects in bulk crystals, placed in the middle of such stacks' channels, HSE06 gave a value for 43, and was 0.13 eV off on average (7% of the gap). That missed our marks, but beat predicting no change between like cases. Against 24 measured levels of transition metals placed likewise, HSE06 was 0.18 eV off on average (13% of the gap). That passed our check. Against 9 measured levels in insulators, which are less surely assigned, HSE06 gave a value for 7, and was 0.54 eV off on average (8% of the insulator's calculated gap), mostly too low. That missed our marks, but beat predicting no change between like cases. Against 36 measured valence offsets at insulators, HSE06 was 0.73 eV off on average (36% of their size), mostly too low. That missed our marks, but beat predicting no change between like cases. HSE06's isotropic hyperfine couplings were a median of 22% from 9 measured ones. That missed our marks, but beat predicting no change between like cases."], "members": [{"member": "0.3 Å into the amorphous SiO₂ from interface 1, 4H-SiC(1-100) under SiO₂ (at Si169, which was bonded to three O and one C)", "note": "In HSE06 these two charges are never the lowest together. In HSE06 these atoms have left their sites in the clean stack, by up to 4.1 Å: in charge −2, O200. The energies and levels of such a charge include that rearrangement. In HSE06's charge −1 and −2 one of the interface's own C–O bonds has broken (C155–O200), which takes up to two electrons. A level that breaks it may be the stack's own, and not the defect's.", "HSE06": 3.97, "HISS": 4.43, "TASK": 3.24, "r²SCAN": 3.23}, {"member": "5.8 Å into the amorphous SiO₂ from interface 1, 4H-SiC(1-100) under SiO₂ (at Si189, which was bonded to four O)", "note": "In HSE06 these atoms have left their sites in the clean stack, by up to 1.9 Å: in charge 0, O260. The energies and levels of such a charge include that rearrangement. A cell of twice the area moves HSE06's energy of charge 0 by +0.51 eV, so the values aren't converged to better than that.", "HSE06": 4.12, "HISS": 4.27, "TASK": 4.23, "r²SCAN": 3.6}], "agreement": {"margin": 0.05, "HISS against HSE06": {"on_each_member's_sign": {"agree": 2, "disagree": 0}, "on_each_pair's_order": {"agree": 0, "disagree": 1}, "mean_difference": 0.305, "mean_absolute_difference_as_percent_of_the_mean_size": 7.5, "mean_absolute_difference_in_changes_between_members_as_percent_of_their_mean_size": 206.7}, "TASK against HSE06": {"on_each_member's_sign": {"agree": 2, "disagree": 0}, "on_each_pair's_order": {"agree": 1, "disagree": 0}, "mean_difference": -0.31, "mean_absolute_difference_as_percent_of_the_mean_size": 10.4, "mean_absolute_difference_in_changes_between_members_as_percent_of_their_mean_size": 560.0}, "r²SCAN against HSE06": {"on_each_member's_sign": {"agree": 2, "disagree": 0}, "on_each_pair's_order": {"agree": 1, "disagree": 0}, "mean_difference": -0.63, "mean_absolute_difference_as_percent_of_the_mean_size": 15.6, "mean_absolute_difference_in_changes_between_members_as_percent_of_their_mean_size": 146.7}}}, {"quantity": "the level 0/−2, in eV over the valence edge of 4H-SiC", "methods_and_checks": ["Plane-wave PAW DFT, with waves that fade out about a cutoff of 510 eV and end at 561, the one k-point (¼, ¼, ¼) and 0.01 eV of Gaussian smearing. The meta-GGA r²SCAN and the screened hybrid HSE06 each relaxed all the atoms, at a fixed lattice. Each cell is a periodic stack of 200 to 350 atoms or so, and a charge's images are corrected for in a model of layered dielectrics. Each charge has the lowest form that a search found near that site with the charge kept at the defect. Where a level lies outside the stack's gap, one of its charges is only metastable, and may lie several eV over a form that gives its carrier to the bands. A layer's band edges are calculated apart, in the same functional on a k-mesh, and lined up by the potential at its inner atoms. They are the bulk material's, and lack a thin layer's confinement, though a monolayer's are those of the lone sheet. A crystal's have r²SCAN's shift from spin–orbit coupling, which nothing else has, and a glass's lie in the tails of its bands. Against 10 measured levels of dangling bonds at Si and SiC under SiO₂, HSE06 was 0.58 eV off on average (28% of the gap). That failed our check, as it did no better between like cases than predicting no change. On Si its +1/0 levels were on average 0.31 eV too low (28%), and its 0/−1 levels 0.13 eV too high (12%). On SiC those of a C adatom over a second-layer C, which may not be the measured centre, were 2.01 eV too high (62%). On the hollow site, which was tried afterwards, its +1/0 level was 0.43 eV too low (13%), and its 0/−1 level 0.92 eV too high (28%). Against 46 measured levels of main-group defects in bulk crystals, placed in the middle of such stacks' channels, HSE06 gave a value for 43, and was 0.13 eV off on average (7% of the gap). That missed our marks, but beat predicting no change between like cases. Against 24 measured levels of transition metals placed likewise, HSE06 was 0.18 eV off on average (13% of the gap). That passed our check. Against 9 measured levels in insulators, which are less surely assigned, HSE06 gave a value for 7, and was 0.54 eV off on average (8% of the insulator's calculated gap), mostly too low. That missed our marks, but beat predicting no change between like cases. Against 36 measured valence offsets at insulators, HSE06 was 0.73 eV off on average (36% of their size), mostly too low. That missed our marks, but beat predicting no change between like cases. HSE06's isotropic hyperfine couplings were a median of 22% from 9 measured ones. That missed our marks, but beat predicting no change between like cases."], "members": [{"member": "0.3 Å into the amorphous SiO₂ from interface 1, 4H-SiC(1-100) under SiO₂ (at Si169, which was bonded to three O and one C)", "note": "In HSE06 these atoms have left their sites in the clean stack, by up to 4.1 Å: in charge −2, O200. The energies and levels of such a charge include that rearrangement. In HSE06's charge −1 and −2 one of the interface's own C–O bonds has broken (C155–O200), which takes up to two electrons. A level that breaks it may be the stack's own, and not the defect's.", "HSE06": 2.9, "HISS": 3.31, "TASK": 2.64, "r²SCAN": 2.37}, {"member": "2.7 Å into the amorphous SiO₂ from interface 1, 4H-SiC(1-100) under SiO₂ (at Si172, which was bonded to four O)", "HSE06": 3.49, "HISS": 3.84, "TASK": 3.0, "r²SCAN": 2.88}], "agreement": {"margin": 0.05, "HISS against HSE06": {"on_each_member's_sign": {"agree": 2, "disagree": 0}, "on_each_pair's_order": {"agree": 1, "disagree": 0}, "mean_difference": 0.38, "mean_absolute_difference_as_percent_of_the_mean_size": 11.9, "mean_absolute_difference_in_changes_between_members_as_percent_of_their_mean_size": 10.2}, "TASK against HSE06": {"on_each_member's_sign": {"agree": 2, "disagree": 0}, "on_each_pair's_order": {"agree": 1, "disagree": 0}, "mean_difference": -0.375, "mean_absolute_difference_as_percent_of_the_mean_size": 11.7, "mean_absolute_difference_in_changes_between_members_as_percent_of_their_mean_size": 39.0}, "r²SCAN against HSE06": {"on_each_member's_sign": {"agree": 2, "disagree": 0}, "on_each_pair's_order": {"agree": 1, "disagree": 0}, "mean_difference": -0.57, "mean_absolute_difference_as_percent_of_the_mean_size": 17.8, "mean_absolute_difference_in_changes_between_members_as_percent_of_their_mean_size": 13.6}}}, {"quantity": "the formation energy of charge +1, in eV, with atoms exchanged with their elements and the Fermi level at the valence edge of 4H-SiC", "methods_and_checks": ["Plane-wave PAW DFT, with waves that fade out about a cutoff of 510 eV and end at 561, the one k-point (¼, ¼, ¼) and 0.01 eV of Gaussian smearing. The meta-GGA r²SCAN and the screened hybrid HSE06 each relaxed all the atoms, at a fixed lattice. Each cell is a periodic stack of 200 to 350 atoms or so, and a charge's images are corrected for in a model of layered dielectrics. Each charge has the lowest form that a search found near that site with the charge kept at the defect. Where a level lies outside the stack's gap, one of its charges is only metastable, and may lie several eV over a form that gives its carrier to the bands. A layer's band edges are calculated apart, in the same functional on a k-mesh, and lined up by the potential at its inner atoms. They are the bulk material's, and lack a thin layer's confinement, though a monolayer's are those of the lone sheet. A crystal's have r²SCAN's shift from spin–orbit coupling, which nothing else has, and a glass's lie in the tails of its bands. Against 10 measured levels of dangling bonds at Si and SiC under SiO₂, HSE06 was 0.58 eV off on average (28% of the gap). That failed our check, as it did no better between like cases than predicting no change. On Si its +1/0 levels were on average 0.31 eV too low (28%), and its 0/−1 levels 0.13 eV too high (12%). On SiC those of a C adatom over a second-layer C, which may not be the measured centre, were 2.01 eV too high (62%). On the hollow site, which was tried afterwards, its +1/0 level was 0.43 eV too low (13%), and its 0/−1 level 0.92 eV too high (28%). Against 46 measured levels of main-group defects in bulk crystals, placed in the middle of such stacks' channels, HSE06 gave a value for 43, and was 0.13 eV off on average (7% of the gap). That missed our marks, but beat predicting no change between like cases. Against 24 measured levels of transition metals placed likewise, HSE06 was 0.18 eV off on average (13% of the gap). That passed our check. Against 9 measured levels in insulators, which are less surely assigned, HSE06 gave a value for 7, and was 0.54 eV off on average (8% of the insulator's calculated gap), mostly too low. That missed our marks, but beat predicting no change between like cases. Against 36 measured valence offsets at insulators, HSE06 was 0.73 eV off on average (36% of their size), mostly too low. That missed our marks, but beat predicting no change between like cases. HSE06's isotropic hyperfine couplings were a median of 22% from 9 measured ones. That missed our marks, but beat predicting no change between like cases."], "members": [{"member": "0.3 Å into the amorphous SiO₂ from interface 1, 4H-SiC(1-100) under SiO₂ (at Si169, which was bonded to three O and one C)", "note": "In HSE06 these atoms have left their sites in the clean stack, by up to 4.1 Å: in charge −2, O200. The energies and levels of such a charge include that rearrangement. In HSE06's charge −1 and −2 one of the interface's own C–O bonds has broken (C155–O200), which takes up to two electrons. A level that breaks it may be the stack's own, and not the defect's.", "HSE06": 5.62, "HISS": 5.59, "r²SCAN": 6.18}, {"member": "1.3 Å into the amorphous SiO₂ from interface 1, 4H-SiC(1-100) under SiO₂ (at Si167, which was bonded to four O)", "HSE06": 7.09, "HISS": 7.31, "r²SCAN": 7.63}, {"member": "5.8 Å into the amorphous SiO₂ from interface 1, 4H-SiC(1-100) under SiO₂ (at Si189, which was bonded to four O)", "note": "In HSE06 these atoms have left their sites in the clean stack, by up to 1.9 Å: in charge 0, O260. The energies and levels of such a charge include that rearrangement. A cell of twice the area moves HSE06's energy of charge 0 by +0.51 eV, so the values aren't converged to better than that.", "HSE06": 7.37, "HISS": 7.48, "r²SCAN": 7.98}], "agreement": {"margin": 0.05, "all methods": {"on_each_member's_sign": {"agree": 3, "disagree": 0}, "on_each_pair's_order": {"agree": 3, "disagree": 0}}, "HISS against HSE06": {"on_each_member's_sign": {"agree": 3, "disagree": 0}, "on_each_pair's_order": {"agree": 3, "disagree": 0}, "mean_difference": 0.1, "mean_absolute_difference_as_percent_of_the_mean_size": 1.8, "mean_absolute_difference_in_changes_between_members_as_percent_of_their_mean_size": 14.3}, "r²SCAN against HSE06": {"on_each_member's_sign": {"agree": 3, "disagree": 0}, "on_each_pair's_order": {"agree": 3, "disagree": 0}, "mean_difference": 0.57, "mean_absolute_difference_as_percent_of_the_mean_size": 8.5, "mean_absolute_difference_in_changes_between_members_as_percent_of_their_mean_size": 4.0}}}, {"quantity": "the formation energy of charge 0, in eV, with atoms exchanged with their elements", "methods_and_checks": ["Plane-wave PAW DFT, with waves that fade out about a cutoff of 510 eV and end at 561, the one k-point (¼, ¼, ¼) and 0.01 eV of Gaussian smearing. The meta-GGA r²SCAN and the screened hybrid HSE06 each relaxed all the atoms, at a fixed lattice. Each cell is a periodic stack of 200 to 350 atoms or so, and a charge's images are corrected for in a model of layered dielectrics. Each charge has the lowest form that a search found near that site with the charge kept at the defect. Where a level lies outside the stack's gap, one of its charges is only metastable, and may lie several eV over a form that gives its carrier to the bands. A layer's band edges are calculated apart, in the same functional on a k-mesh, and lined up by the potential at its inner atoms. They are the bulk material's, and lack a thin layer's confinement, though a monolayer's are those of the lone sheet. A crystal's have r²SCAN's shift from spin–orbit coupling, which nothing else has, and a glass's lie in the tails of its bands. Against 10 measured levels of dangling bonds at Si and SiC under SiO₂, HSE06 was 0.58 eV off on average (28% of the gap). That failed our check, as it did no better between like cases than predicting no change. On Si its +1/0 levels were on average 0.31 eV too low (28%), and its 0/−1 levels 0.13 eV too high (12%). On SiC those of a C adatom over a second-layer C, which may not be the measured centre, were 2.01 eV too high (62%). On the hollow site, which was tried afterwards, its +1/0 level was 0.43 eV too low (13%), and its 0/−1 level 0.92 eV too high (28%). Against 46 measured levels of main-group defects in bulk crystals, placed in the middle of such stacks' channels, HSE06 gave a value for 43, and was 0.13 eV off on average (7% of the gap). That missed our marks, but beat predicting no change between like cases. Against 24 measured levels of transition metals placed likewise, HSE06 was 0.18 eV off on average (13% of the gap). That passed our check. Against 9 measured levels in insulators, which are less surely assigned, HSE06 gave a value for 7, and was 0.54 eV off on average (8% of the insulator's calculated gap), mostly too low. That missed our marks, but beat predicting no change between like cases. Against 36 measured valence offsets at insulators, HSE06 was 0.73 eV off on average (36% of their size), mostly too low. That missed our marks, but beat predicting no change between like cases. HSE06's isotropic hyperfine couplings were a median of 22% from 9 measured ones. That missed our marks, but beat predicting no change between like cases."], "members": [{"member": "0.3 Å into the amorphous SiO₂ from interface 1, 4H-SiC(1-100) under SiO₂ (at Si169, which was bonded to three O and one C)", "note": "In HSE06 these atoms have left their sites in the clean stack, by up to 4.1 Å: in charge −2, O200. The energies and levels of such a charge include that rearrangement. In HSE06's charge −1 and −2 one of the interface's own C–O bonds has broken (C155–O200), which takes up to two electrons. A level that breaks it may be the stack's own, and not the defect's.", "HSE06": 5.06, "HISS": 5.35, "r²SCAN": 5.38}, {"member": "1.3 Å into the amorphous SiO₂ from interface 1, 4H-SiC(1-100) under SiO₂ (at Si167, which was bonded to four O)", "HSE06": 6.72, "HISS": 7.17, "r²SCAN": 7.04}, {"member": "2.7 Å into the amorphous SiO₂ from interface 1, 4H-SiC(1-100) under SiO₂ (at Si172, which was bonded to four O)", "HSE06": 6.96, "HISS": 7.42, "r²SCAN": 7.25}, {"member": "5.8 Å into the amorphous SiO₂ from interface 1, 4H-SiC(1-100) under SiO₂ (at Si189, which was bonded to four O)", "note": "In HSE06 these atoms have left their sites in the clean stack, by up to 1.9 Å: in charge 0, O260. The energies and levels of such a charge include that rearrangement. A cell of twice the area moves HSE06's energy of charge 0 by +0.51 eV, so the values aren't converged to better than that.", "HSE06": 7.38, "HISS": 8.0, "r²SCAN": 7.56}], "agreement": {"margin": 0.05, "all methods": {"on_each_member's_sign": {"agree": 4, "disagree": 0}, "on_each_pair's_order": {"agree": 6, "disagree": 0}}, "HISS against HSE06": {"on_each_member's_sign": {"agree": 4, "disagree": 0}, "on_each_pair's_order": {"agree": 6, "disagree": 0}, "mean_difference": 0.455, "mean_absolute_difference_as_percent_of_the_mean_size": 7.0, "mean_absolute_difference_in_changes_between_members_as_percent_of_their_mean_size": 13.9}, "r²SCAN against HSE06": {"on_each_member's_sign": {"agree": 4, "disagree": 0}, "on_each_pair's_order": {"agree": 6, "disagree": 0}, "mean_difference": 0.278, "mean_absolute_difference_as_percent_of_the_mean_size": 4.2, "mean_absolute_difference_in_changes_between_members_as_percent_of_their_mean_size": 6.3}}}, {"quantity": "the formation energy of charge −1, in eV, with atoms exchanged with their elements and the Fermi level at the valence edge of 4H-SiC", "methods_and_checks": ["Plane-wave PAW DFT, with waves that fade out about a cutoff of 510 eV and end at 561, the one k-point (¼, ¼, ¼) and 0.01 eV of Gaussian smearing. The meta-GGA r²SCAN and the screened hybrid HSE06 each relaxed all the atoms, at a fixed lattice. Each cell is a periodic stack of 200 to 350 atoms or so, and a charge's images are corrected for in a model of layered dielectrics. Each charge has the lowest form that a search found near that site with the charge kept at the defect. Where a level lies outside the stack's gap, one of its charges is only metastable, and may lie several eV over a form that gives its carrier to the bands. A layer's band edges are calculated apart, in the same functional on a k-mesh, and lined up by the potential at its inner atoms. They are the bulk material's, and lack a thin layer's confinement, though a monolayer's are those of the lone sheet. A crystal's have r²SCAN's shift from spin–orbit coupling, which nothing else has, and a glass's lie in the tails of its bands. Against 10 measured levels of dangling bonds at Si and SiC under SiO₂, HSE06 was 0.58 eV off on average (28% of the gap). That failed our check, as it did no better between like cases than predicting no change. On Si its +1/0 levels were on average 0.31 eV too low (28%), and its 0/−1 levels 0.13 eV too high (12%). On SiC those of a C adatom over a second-layer C, which may not be the measured centre, were 2.01 eV too high (62%). On the hollow site, which was tried afterwards, its +1/0 level was 0.43 eV too low (13%), and its 0/−1 level 0.92 eV too high (28%). Against 46 measured levels of main-group defects in bulk crystals, placed in the middle of such stacks' channels, HSE06 gave a value for 43, and was 0.13 eV off on average (7% of the gap). That missed our marks, but beat predicting no change between like cases. Against 24 measured levels of transition metals placed likewise, HSE06 was 0.18 eV off on average (13% of the gap). That passed our check. Against 9 measured levels in insulators, which are less surely assigned, HSE06 gave a value for 7, and was 0.54 eV off on average (8% of the insulator's calculated gap), mostly too low. That missed our marks, but beat predicting no change between like cases. Against 36 measured valence offsets at insulators, HSE06 was 0.73 eV off on average (36% of their size), mostly too low. That missed our marks, but beat predicting no change between like cases. HSE06's isotropic hyperfine couplings were a median of 22% from 9 measured ones. That missed our marks, but beat predicting no change between like cases."], "members": [{"member": "0.3 Å into the amorphous SiO₂ from interface 1, 4H-SiC(1-100) under SiO₂ (at Si169, which was bonded to three O and one C)", "note": "In HSE06 these atoms have left their sites in the clean stack, by up to 4.1 Å: in charge −2, O200. The energies and levels of such a charge include that rearrangement. In HSE06's charge −1 and −2 one of the interface's own C–O bonds has broken (C155–O200), which takes up to two electrons. A level that breaks it may be the stack's own, and not the defect's.", "HSE06": 9.03, "HISS": 9.78, "r²SCAN": 8.61}, {"member": "5.8 Å into the amorphous SiO₂ from interface 1, 4H-SiC(1-100) under SiO₂ (at Si189, which was bonded to four O)", "note": "In HSE06 these atoms have left their sites in the clean stack, by up to 1.9 Å: in charge 0, O260. The energies and levels of such a charge include that rearrangement. A cell of twice the area moves HSE06's energy of charge 0 by +0.51 eV, so the values aren't converged to better than that.", "HSE06": 11.49, "HISS": 12.27, "r²SCAN": 11.16}], "agreement": {"margin": 0.05, "all methods": {"on_each_member's_sign": {"agree": 2, "disagree": 0}, "on_each_pair's_order": {"agree": 1, "disagree": 0}}, "HISS against HSE06": {"on_each_member's_sign": {"agree": 2, "disagree": 0}, "on_each_pair's_order": {"agree": 1, "disagree": 0}, "mean_difference": 0.765, "mean_absolute_difference_as_percent_of_the_mean_size": 7.5, "mean_absolute_difference_in_changes_between_members_as_percent_of_their_mean_size": 1.2}, "r²SCAN against HSE06": {"on_each_member's_sign": {"agree": 2, "disagree": 0}, "on_each_pair's_order": {"agree": 1, "disagree": 0}, "mean_difference": -0.375, "mean_absolute_difference_as_percent_of_the_mean_size": 3.7, "mean_absolute_difference_in_changes_between_members_as_percent_of_their_mean_size": 3.7}}}, {"quantity": "the formation energy of charge −2, in eV, with atoms exchanged with their elements and the Fermi level at the valence edge of 4H-SiC", "methods_and_checks": ["Plane-wave PAW DFT, with waves that fade out about a cutoff of 510 eV and end at 561, the one k-point (¼, ¼, ¼) and 0.01 eV of Gaussian smearing. The meta-GGA r²SCAN and the screened hybrid HSE06 each relaxed all the atoms, at a fixed lattice. Each cell is a periodic stack of 200 to 350 atoms or so, and a charge's images are corrected for in a model of layered dielectrics. Each charge has the lowest form that a search found near that site with the charge kept at the defect. Where a level lies outside the stack's gap, one of its charges is only metastable, and may lie several eV over a form that gives its carrier to the bands. A layer's band edges are calculated apart, in the same functional on a k-mesh, and lined up by the potential at its inner atoms. They are the bulk material's, and lack a thin layer's confinement, though a monolayer's are those of the lone sheet. A crystal's have r²SCAN's shift from spin–orbit coupling, which nothing else has, and a glass's lie in the tails of its bands. Against 10 measured levels of dangling bonds at Si and SiC under SiO₂, HSE06 was 0.58 eV off on average (28% of the gap). That failed our check, as it did no better between like cases than predicting no change. On Si its +1/0 levels were on average 0.31 eV too low (28%), and its 0/−1 levels 0.13 eV too high (12%). On SiC those of a C adatom over a second-layer C, which may not be the measured centre, were 2.01 eV too high (62%). On the hollow site, which was tried afterwards, its +1/0 level was 0.43 eV too low (13%), and its 0/−1 level 0.92 eV too high (28%). Against 46 measured levels of main-group defects in bulk crystals, placed in the middle of such stacks' channels, HSE06 gave a value for 43, and was 0.13 eV off on average (7% of the gap). That missed our marks, but beat predicting no change between like cases. Against 24 measured levels of transition metals placed likewise, HSE06 was 0.18 eV off on average (13% of the gap). That passed our check. Against 9 measured levels in insulators, which are less surely assigned, HSE06 gave a value for 7, and was 0.54 eV off on average (8% of the insulator's calculated gap), mostly too low. That missed our marks, but beat predicting no change between like cases. Against 36 measured valence offsets at insulators, HSE06 was 0.73 eV off on average (36% of their size), mostly too low. That missed our marks, but beat predicting no change between like cases. HSE06's isotropic hyperfine couplings were a median of 22% from 9 measured ones. That missed our marks, but beat predicting no change between like cases."], "members": [{"member": "0.3 Å into the amorphous SiO₂ from interface 1, 4H-SiC(1-100) under SiO₂ (at Si169, which was bonded to three O and one C)", "note": "In HSE06 these atoms have left their sites in the clean stack, by up to 4.1 Å: in charge −2, O200. The energies and levels of such a charge include that rearrangement. In HSE06's charge −1 and −2 one of the interface's own C–O bonds has broken (C155–O200), which takes up to two electrons. A level that breaks it may be the stack's own, and not the defect's.", "HSE06": 10.87, "HISS": 11.98, "r²SCAN": 10.11}, {"member": "2.7 Å into the amorphous SiO₂ from interface 1, 4H-SiC(1-100) under SiO₂ (at Si172, which was bonded to four O)", "HSE06": 13.94, "HISS": 15.1, "r²SCAN": 13.01}], "agreement": {"margin": 0.05, "all methods": {"on_each_member's_sign": {"agree": 2, "disagree": 0}, "on_each_pair's_order": {"agree": 1, "disagree": 0}}, "HISS against HSE06": {"on_each_member's_sign": {"agree": 2, "disagree": 0}, "on_each_pair's_order": {"agree": 1, "disagree": 0}, "mean_difference": 1.14, "mean_absolute_difference_as_percent_of_the_mean_size": 9.1, "mean_absolute_difference_in_changes_between_members_as_percent_of_their_mean_size": 1.6}, "r²SCAN against HSE06": {"on_each_member's_sign": {"agree": 2, "disagree": 0}, "on_each_pair's_order": {"agree": 1, "disagree": 0}, "mean_difference": -0.845, "mean_absolute_difference_as_percent_of_the_mean_size": 6.8, "mean_absolute_difference_in_changes_between_members_as_percent_of_their_mean_size": 5.5}}}]}